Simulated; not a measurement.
{"formula": "Rb3LaPu2S6", "space_group": "C2/m", "property": "effective masses", "method": {"name": "r²SCAN+rVV10 without spin–orbit coupling or phonons, as the bare bands' conductivity masses, averaged over each edge's carriers at 300 K", "program": "The DFT code and BoltzTraP2 26.3.1"}, "notes": ["A carrier's mass is the harmonic mean over directions.", "The distance to the next band is the least at one k-point, among the states within 0.1 eV of the edge.", "A density-of-states mass is that of one band with both spins which would hold as many carriers.", "The moments are held in their order, which a real crystal may have lost at 300 K. Another order, even of nearly the same energy, can halve or double a heavy mass.", "Values are capped at 50 mₑ. A heavier mass is only rough, and the interpolation's noise can make it far too light.", "In reality an actinide's 5f bands are much changed by spin–orbit coupling and by correlation, which are left out, so the figures for any edge that is made of them are only a rough guide.", "Coordinates of k are in the reciprocal axes of the conventional cell.", "The remaining notes are on the crystal's structure and ground state.", "A partly filled 5f shell has several states in r²SCAN, and a calculation can end in one that is up to 0.1 eV per atom above the lowest, with another gap and another ranking of the magnetic orders.", "r²SCAN puts the filled 5f levels of plutonium too high and the empty ones too low, so the real gap may be much wider than r²SCAN's.", "r²SCAN+rVV10 can choose the wrong magnetic order, or give one to a crystal that really has none."], "caution": "Some of these results are doubtful; see the notes after them.", "values": {"electron_mass_mₑ": 12, "electron_masses_by_direction_mₑ": {"along a": 7.5, "along b": 8.3, "normal to the ab plane": "over 50"}, "electron_density_of_states_mass_mₑ": 7.4, "effective_density_of_conduction_states_at_300_K_per_cm3": 5e+20, "conduction_bottom_at": "Γ", "distance_to_the_next_conduction_band_of_its_spin_eV": 0.02, "distance_to_the_conduction_bottom_of_the_other_spin_eV": 0.77, "hole_mass_mₑ": 11, "hole_masses_by_direction_mₑ": {"at 2° from a": 5.1, "along b": 14, "at 2° from the normal to the ab plane": "over 50"}, "hole_density_of_states_mass_mₑ": 4.7, "effective_density_of_valence_states_at_300_K_per_cm3": 2.6e+20, "valence_top_at": "Γ", "distance_to_the_next_valence_band_of_its_spin_eV": 0.0, "distance_to_the_valence_top_of_the_other_spin_eV": 1.7}, "structure": {"cell": {"a": 7.315, "b": 12.583, "c": 7.96, "beta": 107.81}, "sites": [["Rb", "2a", 0, 0, 0], ["Rb", "4g", 0, 0.3348, 0], ["La", "2d", 0, 0.5, 0.5], ["Pu", "4h", 0, 0.1669, 0.5], ["S", "4i", 0.2251, 0, 0.6965], ["S", "8j", 0.236, 0.3295, 0.6975]], "relaxed_in": "r²SCAN+rVV10", "starting_structure": "a calculated one from the Alexandria database"}, "ground_state": {"method": "r²SCAN+rVV10", "program": "dft", "energy_above_hull_meV_per_atom": 1, "magnetic_order": "ferromagnetic", "kind_of_order_is_decided_in_this_method": false}, "notes_on_the_results": {"notes": ["Electrons, whose edge lies at Γ: 7.46 mₑ along a, 8.32 along b and 260 normal to the ab plane, with a harmonic mean of 11.6. Their density-of-states mass, that of one band with both spins which would hold as many carriers as all their valleys do, is 7.37 mₑ. At the edge's own wavevector, the next band of its spin lies 0.06 eV higher. Among the states within 0.1 eV of the edge, that vertical distance falls to about 0.02 eV. The other spin's edge lies about 0.77 eV higher.", "Holes, whose edge lies at Γ: 5.11 mₑ at 2° from a, 14.4 along b and 71 at 2° from the normal to the ab plane, with a harmonic mean of 10.7. Their density-of-states mass, that of one band with both spins which would hold as many carriers as all their valleys do, is 4.74 mₑ. At the edge's own wavevector, the next band of its spin lies 0.04 eV lower. Among the states within 0.1 eV of the edge, that vertical distance falls to zero. The other spin's edge lies about 1.70 eV lower.", "HSE06 puts the conduction bottom at zone-boundary point k = (0, 1, 0), so the electrons' masses may differ from these.", "The gap of these bands, 0.74 eV, is well under HSE06's, 2.15, so their edges may be other states than the real ones, or have other shapes.", "The remaining notes are on the crystal's structure and ground state.", "The ground state's moments on plutonium are the spins alone, without the orbital moments that spin–orbit coupling brings. The real moments on plutonium, and their order, may be quite different, or they may vanish.", "The magnetic order is undecided, since the lowest states are too close to rank with confidence.", "The gap depends on the order: in r²SCAN+rVV10 and on the same k-points, another state, with opposed spins and no net moment, has a gap that is 0.19 eV wider."], "on_the_method": {"known_error": "We have no test on magnets or on bands as narrow as its electrons' and holes', whose masses depend strongly on the functional, and whose real carriers often hop as small polarons."}}, "run_times": {"this_property": ["r²SCAN+rVV10 single point with band energies, 5 runs (12 atoms, 144 k-points, spin-polarised): from 2.4 min (bands at 53 k-points) to 3.1 min (bands at 320 k-points) on 16 vCPUs (Intel Xeon), summing to 14 min.", "BoltzTraP2, band interpolation and Boltzmann transport (12 atoms, 11 bands, 557 irreducible k-points): 10 s on 4 vCPUs (AMD EPYC).", "Together these used 3.7 vCPU-hours."]}}